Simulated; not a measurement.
{"formula": "Cs2TlUCl8", "space_group": "P2/m", "property": "relaxed structure and formation energy", "method": {"name": "r²SCAN+U (U = 1 eV on uranium)", "program": "dft", "known_error": "On oxides and halides of Ce and uranium in our tests, it missed measured formation enthalpies by 0.04 eV per atom on average."}, "notes": ["A learned potential took the relaxation's first steps, and DFT finished it. No distortion of lower symmetry was looked for, except any that an order of spins or orbitals brings, so the crystal may be unstable against one.", "The values with spin–orbit coupling rest on a further run, with no atom moved and the spins started along c. All the others leave it out.", "The hull is built from a list of measured and predicted phases of these elements, in the same method. Most of those were relaxed by a learned potential and then loosely by DFT, which in a few left the potential's cell as it was.", "The energies of the metals with a U, and of O₂, F₂ and Cl₂, each have a shift that is fitted to measured formation enthalpies.", "A label such as Cl1 counts that element's sites, in the structure's order.", "The formation energy is relative to bcc Cs, hcp Tl, uranium's fitted energy and Cl₂'s fitted energy.", "Our list of phases has no other structure of this formula, so none was compared.", "The moments on uranium are the spins alone, without the orbital moment, which opposes the spin and is usually as large or larger. The real moments on uranium, and their order, may be quite different, or they may vanish.", "Uranium has no stable isotope, so this crystal is radioactive.", "The formation energy isn't corrected for spin–orbit coupling.", "In our tests on UO₂, CeO₂ and CeF₃, the gap in r²SCAN+U was about 1 to 3 eV too narrow (against the measured gaps in Chen and Kaltsoyannis, J. Phys. Chem. C 126, 11426, 2022; Lukens et al., Chemical Science, 2023; and Itoh et al., Journal of Luminescence, 2009).", "With spin–orbit coupling a gap in r²SCAN+U is usually too narrow, so it needn't be nearer the real one than the gap without.", "r²SCAN+U can choose the wrong magnetic order, or give one to a crystal that really has none."], "caution": "Some of these results are doubtful; see the notes after them.", "structure": {"cell": {"a": 5.92, "b": 10.192, "c": 8.094, "beta": 105.15}, "sites": [["Cs", "2i", 0, 0.2381, 0], ["Tl", "1g", 0.5, 0, 0.5], ["U", "1h", 0.5, 0.5, 0.5], ["Cl", "2m", -0.0043, 0, 0.2679], ["Cl", "2n", 0.0897, 0.5, 0.3056], ["Cl", "4o", 0.4106, 0.3186, 0.6899]], "relaxed_in": "r²SCAN+U (U = 1 eV on uranium)", "before_relaxation": {"source": "a calculated one from the Alexandria database", "space_group": "P2/m", "cell": {"a": 7.235, "b": 10.295, "c": 7.544, "beta": 93.08}, "sites": [["Cs", "2i", 0, 0.2389, 0], ["Tl", "1g", 0.5, 0, 0.5], ["U", "1h", 0.5, 0.5, 0.5], ["Cl", "2m", 0.1987, 0, 0.2208], ["Cl", "2n", 0.205, 0.5, 0.3001], ["Cl", "4o", 0.3666, 0.3239, 0.6905]]}}, "values": {"formation_energy_eV_per_atom": -1.844, "energy_above_hull_meV_per_atom": 124, "band_gap_eV": 0.56, "gap_is_direct": true, "least_direct_gap_eV": 0.56, "density_g_per_cm3": 3.49, "volume_Å3_per_atom": 39.28, "magnetic_order": "ferromagnetic", "kind_of_order_is_decided_in_this_method": false, "net_moment_μB_per_formula_unit": 1.0, "band_gap_with_spin_orbit_eV": 0.42, "dimensions_of_bonding": 3, "is_polar": false, "nearest_neighbours_Å": {"U–Cl": 2.53, "Tl–Cl": 3.08, "Cs–Cl": 3.26}, "neighbours": {"Cs": "8 Cl at 3.26 to 4.01 Å", "Tl": "6 Cl (2 at 3.08 and 4 at 3.69 Å, the nearest two 180° apart) [2 more Cl at 3.88 Å]", "U": "6 Cl (2 at 2.53 and 4 at 2.55 Å) [UCl₆ octahedron, angles 87 to 93°]", "Cl1": "1 Tl at 3.08 Å and 2 Cs at 3.26 Å", "Cl2": "1 U at 2.53 Å and 2 Cs at 3.58 Å", "Cl3": "1 U at 2.55 Å, 1 Tl at 3.69 Å and 2 Cs at 3.82 and 4.01 Å"}, "lowest_mixture_of_other_formulas": [{"formula": "Cs2UCl6", "space_group": "P-3m1", "share_of_atoms": 0.562, "formation_energy_eV_per_atom": -2.285, "structure_is_from": "the Materials Project"}, {"formula": "Tl2Cl3", "space_group": "Pnma", "share_of_atoms": 0.174, "formation_energy_eV_per_atom": -1.093, "structure_is_from": "the Materials Project"}, {"formula": "CsUCl6", "space_group": "R-3m", "share_of_atoms": 0.167, "formation_energy_eV_per_atom": -2.049, "structure_is_from": "Alexandria"}, {"formula": "Cs3Tl2Cl9", "space_group": "R-3c", "share_of_atoms": 0.097, "formation_energy_eV_per_atom": -1.557, "structure_is_from": "the Materials Project"}], "energy_above_that_mixture_meV_per_atom": 124}, "notes_on_the_results": {"notes": ["The lowest orders that were compared lie within 1 meV per magnetic atom of each other, so in this method the crystal would order only below about 10 K, if at all, unless other pairs of spins couple more strongly.", "The crystal's relaxation moved far from the starting structure.", "Through its 6 Cl, Tl shares edges with 2 U. Through its 6 Cl, U shares edges with 2 Tl. That count leaves out Cs.", "The magnetic order is undecided, since the lowest states are too close to rank with confidence.", "Occupations of the f shells' natural orbitals, out of 1 for each spin, with U = 1 eV on uranium: U, majority 1.00, 0.27, 0.25, 0.23, 0.08, 0.07 × 2 and minority 0.18, 0.16, 0.15, 0.08, 0.07 × 2, 0.00. These 5f orbitals are found without spin–orbit coupling, which would mix them, so the real states are combinations of them.", "The electrons with a U may settle in several states, and this is the lowest that a search found in this cell.", "The band gap is direct, at the zone-boundary point k = (0.5, 0, −0.5). Both edges of the gap belong to the majority spin. The valence bands are as high at the zone-boundary point k = (0.5, 0.5, −0.5), to within 0.01 eV. The conduction bands are as low at the zone-boundary point k = (0.5, 0, 0), to within 0.01 eV. Here k is in the reciprocal axes of the conventional cell.", "Spin–orbit coupling changes the gap by at most a third, and on average narrows the direct gaps by under a third of the least one, so the bands are taken not to be inverted by it."]}, "run_times": {"relaxation_and_ground_state": ["The learned potential PET-OMat, first guess at the structure, which DFT may not use (12 atoms): 9 s on 4 vCPUs (Intel Xeon).", "r²SCAN+U single point, 6 runs (12 atoms): from 36 s (12 k-points, spin-polarised, light settings) to 2.2 min (24 k-points, spin-polarised) on 4 vCPUs (Intel Xeon), summing to 7.0 min.", "r²SCAN+U single point, 17 runs (spin-polarised): from 18 s (24 atoms, 36 k-points, light settings) to 93 s (24 atoms, 24 k-points, light settings) on 16 vCPUs, summing to 13 min.", "r²SCAN+U search for the lowest filling of the orbitals, 2 runs (12 atoms, spin-polarised, light settings): 35 s (6 k-points) and 1.9 min (4 k-points) on 4 vCPUs (Intel Xeon).", "r²SCAN+U relaxation, unconverged, 2 runs (spin-polarised, 30 steps): 16 min (12 atoms, 36 k-points) and 28 min (24 atoms, 16 k-points) on 16 vCPUs (Intel Xeon).", "r²SCAN+U relaxation, 5 runs (spin-polarised, 2 steps): from 63 s (24 atoms, 24 k-points) to 8.2 min (24 atoms, 48 k-points) on 16 vCPUs, summing to 14 min.", "r²SCAN+U single point with band energies, 3 runs (12 atoms, spin-polarised): from 25 s (36 k-points, bands at 15 k-points) to 1.9 min (96 k-points, bands at 103 k-points) on 16 vCPUs (Intel Xeon), summing to 3.3 min.", "r²SCAN+U+SOC single point with band energies, 2 runs (12 atoms, 36 k-points): 3.0 min (bands at 15 k-points) and 14 min (with a search for the band edges over many further k-points) on 16 vCPUs (Intel Xeon).", "Together these used 25 vCPU-hours."]}}